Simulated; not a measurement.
{"formula": "FeV2Se4", "space_group": "Cm", "property": "a calculation that gave no result", "of": {"calculation": "the electrons' response", "settings": {"functional": "hse06"}}, "method": {"name": "the electrons' response in HSE06, for the crystal as relaxed in r²SCAN", "program": "dft"}, "notes": ["The remaining notes are on the crystal's structure and ground state.", "r²SCAN's large moments can open a gap in a chalcogenide or pnictide of Fe, Co or Ni that is really a metal, as FeSe is, though a real gap may also be over twice as wide.", "r²SCAN can choose the wrong magnetic order, or give one to a crystal that really has none."], "structure": {"cell": {"a": 13.192, "b": 3.611, "c": 6.336, "beta": 116.96}, "sites": [["Fe", "2a", 0, 0, 0], ["V", "2a", 0.2584, 0, 0.3253], ["V", "2a", 0.516, 0, 0.6212], ["Se", "2a", 0.1473, 0, 0.8687], ["Se", "2a", 0.3701, 0, 0.7665], ["Se", "2a", 0.6212, 0, 0.3417], ["Se", "2a", 0.8952, 0, 0.3003]], "relaxed_in": "r²SCAN", "starting_structure": "a calculated one from the Materials Project"}, "ground_state": {"method": "r²SCAN", "program": "dft", "energy_above_hull_meV_per_atom": 25, "magnetic_order": "ferrimagnetic"}, "notes_on_the_results": {"notes": ["It was stopped before it finished."]}, "run_times": {"this_calculation": ["HSE06 single point (7 atoms, 60 k-points, spin-polarised): 33 s on 16 vCPUs (AMD EPYC).", "HSE06 DFPT permittivity and Born charges with their ground state, unfinished (7 atoms, 60 k-points, spin-polarised): 10 h on 32 vCPUs (AMD EPYC).", "Together these used 320 vCPU-hours."]}}